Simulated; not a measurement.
{"formula": "Ca3LaP2N", "space_group": "Immm", "property": "spin–orbit splittings at the band edges", "method": {"name": "r²SCAN with spin–orbit coupling", "program": "dft", "known_error": "In our tests on 11 semiconductors with no atom heavier than tellurium, r²SCAN's split-off energies were typically 5% under the measured ones (in Carrier and Wei, arXiv:cond-mat/0403409), while its gaps are usually too narrow, and its spin splittings have had only one test against measurement (Sakano et al., arXiv:1205.3005)."}, "notes": ["The bands, and so the gap, were made self-consistent with spin–orbit coupling, with no atom moved.", "The crystal has an inversion, which with time reversal keeps every level twofold, so no band's spins are split.", "Coordinates of k are in the reciprocal axes of the conventional cell."], "values": {"r²SCAN_gap_without_the_coupling_eV": 0.9, "r²SCAN_gap_with_the_coupling_eV": 0.9, "valence_top_at": "Γ", "conduction_bottom_at": "zone-boundary point k = (0, 0, 1)", "valence_spin_splitting_meV": 0, "valence_spin_splitting_coefficient_α_eV_Å": 0, "conduction_spin_splitting_meV": 0, "conduction_spin_splitting_coefficient_α_eV_Å": 0}, "structure": {"cell": {"a": 4.659, "b": 4.799, "c": 14.994}, "sites": [["Ca", "2a", 0, 0, 0], ["Ca", "4j", 0.5, 0, 0.1734], ["La", "2c", 0.5, 0.5, 0], ["P", "4j", 0.5, 0, 0.3631], ["N", "2b", 0, 0.5, 0.5]], "relaxed_in": "r²SCAN", "starting_structure": "a calculated one from the Alexandria database"}, "ground_state": {"method": "r²SCAN", "program": "dft", "energy_above_hull_meV_per_atom": 60, "magnetic_order": "none"}, "notes_on_the_results": {"notes": ["Without the coupling, neither edge is a threefold level that lies clear of the other bands, so no split-off energy is given.", "The remaining notes are on the crystal's structure and ground state.", "At its size, the gap in r²SCAN is typically 20 to 40% too narrow, by our tests, and can be under half the real one."]}, "run_times": {"this_property": ["r²SCAN+SOC single point with band energies (7 atoms, 120 k-points, with a search for the band edges over many further k-points): 9 s on 16 vCPUs (AMD EPYC)."]}}